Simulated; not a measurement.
{"material": "amorphous Sn₅₀Ga₂₁Al₁₅Zn₁₄ oxide", "family": "amorphous oxide semiconductors", "design": {"base": "Sn", "second": "Zn", "second_percent": 14, "third": "Al", "third_percent": 15, "fourth": "Ga", "fourth_percent": 21}, "nominal_atomic_percent": {"Al": 5.6, "Ga": 7.84, "O": 62.69, "Sn": 18.66, "Zn": 5.22}, "method": "One cell of this glass, which learned potentials quenched from the melt and DFT then relaxed. One cell's values scatter about the glass's. Springs kept the hot anions from pairing. So fast a quench leaves more disorder than a real glass has, and the composition may really crystallise or unmix. VASP then calculated the cells in r²SCAN+rVV10 at one k-point, without spin. A cell counts as relaxed if no force is over 0.15 eV/Å. A learned potential proposes how the ions follow a strain or a field, and directions in which it slides are pinned. That can leave one cell's modulus a fifth too high. The moduli are Voigt's averages, an upper bound. Neighbours are counted within 1.32 times the cation's usual distance to its three nearest anions, and their means are over the cations. The mean bond length averages each kind of bond's median. The formation energy is from the elements' crystals and molecules, whose runs had their own cutoff and k-meshes, with no correction. The electrons' responses are plain r²SCAN's. ε∞ is from our DFT code, by perturbation theory on a 3×3×3 mesh, with the cells as VASP had relaxed them. The ions' part of κ is VASP's, with Born charges from a finite field at one k-point. The spectrum is VASP's, of independent electrons on a 3×3×3 mesh, with the empty bands raised by HSE06's shift. Tauc's line is fitted where α is 30,000 to 200,000 per cm, and no gap is given where it ends well below the cells' lowest transitions. The index is at 633 nm, from our DFT code's ε∞, with that spectrum's dispersion.", "check_against_measurements": {"summary": "Against measurements on dense films and bulk glasses of oxides and oxynitrides, this method's mean error, and its root-mean-square error in a change, were: density 1% low and 5% (45 cases); Young's modulus 18% low and 21% (29 cases); index 1% high and 3% (34 cases); dielectric constant κ 3% low and 37% (76 cases); Tauc gap 13% low and 23% (31 cases, and 1 with no value). Over amorphous materials of all sorts, they were 1% high and 2% for 50 bond lengths, and 1% high and 13% for 53 coordination numbers. No formation energy or thermal conductivity was compared. Those cases had ε∞ from VASP's finite field at one k-point, so the index and κ with our DFT code's ε∞ haven't been compared with measurements.", "properties": {"density": {"bar": "met", "least_change_taken_as_resolved": "12%"}, "Young's modulus": {"bar": "missed, with an error in a change of 21% (23% among films), against a bar of 11% and 64% for predicting no change", "least_change_taken_as_resolved": "26%"}, "refractive index": {"bar": "missed, with an error in a change of 4.1% among films, against a bar of 3.5% and 19% for predicting no change", "least_change_taken_as_resolved": "7%"}, "dielectric constant κ": {"bar": "missed, with an error in a change of 37% (45% among films), against a bar of 15% and 90% for predicting no change", "least_change_taken_as_resolved": "57%"}, "mean bond length": {"bar": "missed, with an error in a change of 2.7% among films, against a bar of 2% and 22% for predicting no change", "least_change_taken_as_resolved": "4%"}, "mean coordination number": {"bar": "missed, with an error in a change of 13% (15% among films), against a bar of 10% and 69% for predicting no change", "least_change_taken_as_resolved": "17%"}}}, "atoms_in_the_cell": {"Al": 5, "Ga": 7, "O": 62, "Sn": 19, "Zn": 6}, "density_g_per_cm3": 5.942, "youngs_modulus_gpa": 133.955, "mean_coordination": 5.216, "mean_bond_length_angstrom": 1.994, "formation_energy_ev_per_atom": -1.966, "static_dielectric_constant": 13.734, "refractive_index": 2.038, "bulk_modulus_gpa": 124.697, "shear_modulus_gpa": 50.704, "electronic_dielectric_constant": 3.993, "hse06_gap_between_levels_at_gamma_ev": 2.813, "failures": [], "structure_from_the_learned_potential": {"cubic_cell_side_angstrom": 10.629, "positions_angstrom": {"Al": [[4.169, 1.866, 1.847], [6.678, 10.592, 6.222], [6.568, 3.856, 1.792], [6.456, 8.234, 8.508], [10.213, 6.931, 0.392]], "Ga": [[8.743, 3.856, 9.665], [7.321, 8.733, 0.344], [3.281, 1.003, 6.995], [10.451, 3.548, 6.221], [2.383, 2.551, 4.401], [3.651, 5.153, 1.191], [6.307, 5.768, 10.569]], "O": [[5.938, 9.661, 4.674], [8.282, 10.425, 2.951], [5.857, 9.173, 7.085], [0.588, 7.359, 1.81], [7.067, 7.208, 9.922], [10.026, 5.211, 10.315], [4.834, 3.496, 1.564], [9.88, 1.861, 3.56], [4.362, 3.896, 7.944], [6.395, 8.6, 1.987], [7.203, 1.016, 7.776], [5.247, 1.477, 3.311], [5.687, 9.238, 9.797], [2.384, 9.638, 10.61], [3.958, 3.505, 4.652], [3.733, 6.343, 6.124], [3.188, 10.301, 8.258], [5.066, 1.396, 6.445], [6.602, 6.679, 5.283], [5.033, 0.334, 1.266], [5.845, 6.637, 7.768], [8.963, 4.371, 5.432], [8.97, 6.483, 7.524], [7.334, 1.35, 5.084], [8.376, 9.836, 6.102], [2.495, 9.604, 2.696], [2.694, 5.393, 2.865], [2.201, 5.0, 8.751], [7.508, 4.11, 8.303], [10.113, 1.702, 6.414], [8.636, 7.346, 3.699], [3.549, 7.001, 0.95], [10.308, 3.778, 8.091], [10.627, 9.742, 4.281], [8.896, 7.913, 1.0], [10.613, 0.0, 9.015], [9.004, 2.046, 9.913], [2.775, 7.604, 8.155], [0.347, 7.479, 9.512], [4.904, 1.844, 9.348], [2.204, 2.162, 8.046], [4.627, 5.248, 10.079], [4.643, 7.229, 3.742], [6.215, 5.726, 1.843], [1.463, 7.246, 4.237], [2.356, 4.008, 0.499], [10.492, 10.13, 1.504], [8.14, 8.989, 8.625], [6.848, 4.037, 3.614], [3.072, 1.489, 0.285], [0.784, 5.875, 6.508], [7.327, 4.26, 0.209], [1.061, 3.729, 4.86], [7.884, 2.545, 1.99], [0.338, 1.944, 1.007], [10.157, 4.677, 2.574], [2.579, 1.761, 2.735], [0.603, 8.788, 7.037], [3.174, 8.969, 5.62], [6.272, 3.896, 6.231], [2.307, 1.052, 5.458], [7.924, 10.538, 0.276]], "Sn": [[8.572, 0.254, 9.011], [5.774, 2.656, 4.788], [8.845, 3.567, 3.574], [1.668, 0.395, 1.391], [6.035, 2.708, 7.916], [3.151, 3.189, 9.461], [1.491, 9.121, 8.858], [4.991, 8.06, 5.638], [9.168, 1.099, 1.441], [9.794, 8.644, 2.748], [4.255, 10.574, 10.018], [7.496, 5.446, 6.679], [3.951, 5.906, 8.202], [6.713, 7.032, 3.253], [0.308, 5.706, 8.418], [9.303, 0.525, 4.951], [6.229, 10.412, 2.855], [2.571, 7.577, 2.511], [1.921, 7.479, 6.2]], "Zn": [[0.612, 3.838, 1.21], [1.957, 10.051, 4.507], [0.867, 5.417, 3.835], [0.349, 1.739, 8.227], [9.277, 8.379, 7.055], [3.894, 5.397, 4.41]]}}, "structure_relaxed_by_dft": {"cubic_cell_side_angstrom": 10.601, "positions_angstrom": {"Al": [[4.157, 1.856, 1.835], [6.647, 10.578, 6.218], [6.556, 3.834, 1.781], [6.445, 8.199, 8.485], [10.184, 6.903, 0.409]], "Ga": [[8.741, 3.841, 9.62], [7.298, 8.699, 0.348], [3.267, 0.996, 6.974], [10.43, 3.561, 6.216], [2.364, 2.556, 4.374], [3.654, 5.133, 1.188], [6.303, 5.719, 10.502]], "O": [[5.907, 9.661, 4.667], [8.264, 10.388, 2.956], [5.847, 9.14, 7.069], [0.605, 7.336, 1.807], [7.077, 7.168, 9.885], [10.012, 5.194, 10.314], [4.82, 3.48, 1.544], [9.867, 1.863, 3.56], [4.329, 3.868, 7.887], [6.374, 8.565, 1.996], [7.181, 1.018, 7.765], [5.255, 1.49, 3.279], [5.672, 9.195, 9.776], [2.38, 9.599, 10.594], [3.949, 3.494, 4.629], [3.723, 6.334, 6.101], [3.182, 10.258, 8.236], [5.062, 1.377, 6.42], [6.574, 6.673, 5.264], [5.007, 0.314, 1.264], [5.832, 6.606, 7.753], [8.929, 4.375, 5.429], [8.949, 6.468, 7.51], [7.325, 1.361, 5.075], [8.346, 9.816, 6.096], [2.498, 9.585, 2.684], [2.683, 5.381, 2.854], [2.184, 4.978, 8.716], [7.468, 4.123, 8.291], [10.082, 1.71, 6.42], [8.615, 7.3, 3.694], [3.557, 6.982, 0.923], [10.262, 3.787, 8.091], [10.598, 9.715, 4.289], [8.874, 7.89, 1.017], [10.592, 10.581, 9.004], [9.02, 2.031, 9.861], [2.755, 7.571, 8.14], [0.34, 7.464, 9.504], [4.904, 1.838, 9.33], [2.188, 2.15, 8.04], [4.611, 5.199, 10.023], [4.616, 7.22, 3.719], [6.183, 5.702, 1.813], [1.453, 7.252, 4.22], [2.341, 3.999, 0.498], [10.467, 10.098, 1.511], [8.121, 8.96, 8.606], [6.833, 4.054, 3.598], [3.064, 1.485, 0.277], [0.78, 5.852, 6.488], [7.334, 4.223, 0.214], [1.053, 3.744, 4.839], [7.853, 2.518, 2.005], [0.335, 1.945, 1.01], [10.105, 4.691, 2.555], [2.578, 1.743, 2.724], [0.596, 8.766, 7.022], [3.168, 8.967, 5.623], [6.252, 3.894, 6.208], [2.282, 1.063, 5.444], [7.894, 10.517, 0.282]], "Sn": [[8.553, 0.246, 8.987], [5.764, 2.655, 4.769], [8.828, 3.567, 3.572], [1.662, 0.394, 1.381], [6.018, 2.708, 7.894], [3.145, 3.184, 9.442], [1.484, 9.091, 8.846], [4.974, 8.054, 5.612], [9.147, 1.089, 1.445], [9.785, 8.606, 2.762], [4.246, 10.537, 9.989], [7.469, 5.444, 6.66], [3.93, 5.876, 8.158], [6.696, 6.982, 3.233], [0.309, 5.709, 8.403], [9.283, 0.531, 4.954], [6.221, 10.383, 2.843], [2.593, 7.563, 2.496], [1.909, 7.467, 6.174]], "Zn": [[0.582, 3.853, 1.175], [1.957, 10.033, 4.494], [0.85, 5.428, 3.806], [0.33, 1.747, 8.245], [9.253, 8.358, 7.037], [3.885, 5.378, 4.396]]}}, "run_times": ["r²SCAN response to a field in our DFT code, 4 runs (99 to 102 atoms): 24 to 31 s each on one H100."]}